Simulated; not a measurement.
{"formula": "ZrTiO4", "space_group": "P1", "property": "Seebeck coefficient against doping and temperature", "of": {"carriers": "electrons"}, "method": {"name": "Boltzmann equation at a constant relaxation time, on r²SCAN's bands with spin–orbit coupling", "program": "The DFT code and BoltzTraP2 26.3.1", "known_error": "In our only tests with gaps over 1 eV in r²SCAN, on three oxides and TiCoSb, whose gaps reach 2.2 eV, it fell short of all 14 measured coefficients, typically by a third. Our checks add no k-points between the lines that a note describes, so a value can occasionally be off by several times what they show, above all where many bands cross near an edge, as in a supercell."}, "notes": ["Each mass is that of one parabolic band with as many electrons and the same conductivity or Seebeck coefficient.", "While one sign of carrier conducts, the coefficient depends on how the relaxation time changes with energy, and not on its length. The second set of values has scattering in proportion to the density of states, which in doped crystals missed measurements by more, nearly always falling short, and sometimes had the wrong sign.", "Doping only moves the Fermi level in the static crystal's bands, which is crude at 10²¹ per cm³. Phonon drag and polarons are left out, and whether the crystal can be so doped or so heated isn't calculated.", "The remaining notes are on the crystal's structure and ground state.", "In a wide-gap oxide of Ti, V, Nb, Ta, Mo or W, the gap in r²SCAN is typically 0 to 15% below the measured edge of absorption, by our tests."], "caution": "Some of these results are doubtful; see the notes after them.", "structure": {"cell": {"a": 4.911, "b": 5.388, "c": 10.003, "alpha": 94.71, "beta": 92.35, "gamma": 91.24}, "sites": [["Zr", "1a", 0, 0, 0], ["Zr", "1a", 0.0195, 0.0175, 0.5007], ["Zr", "1a", 0.4355, 0.5023, 0.0041], ["Zr", "1a", 0.9476, 0.5771, 0.7197], ["Ti", "1a", 0.4733, 0.4774, 0.4781], ["Ti", "1a", 0.4937, 0.1166, 0.7422], ["Ti", "1a", 0.521, 0.0763, 0.2339], ["Ti", "1a", 0.9761, 0.5894, 0.2366], ["O", "1a", 0.1769, 0.6933, 0.8917], ["O", "1a", 0.177, 0.332, 0.1395], ["O", "1a", 0.2146, 0.665, 0.3951], ["O", "1a", 0.2295, 0.8802, 0.6532], ["O", "1a", 0.237, 0.3634, 0.6153], ["O", "1a", 0.2344, 0.1975, 0.8783], ["O", "1a", 0.2722, 0.8297, 0.145], ["O", "1a", 0.3112, 0.1639, 0.3842], ["O", "1a", 0.6568, 0.1758, 0.0735], ["O", "1a", 0.6657, 0.4201, 0.8334], ["O", "1a", 0.7102, 0.411, 0.3192], ["O", "1a", 0.7238, 0.2316, 0.594], ["O", "1a", 0.7392, 0.7099, 0.556], ["O", "1a", 0.7397, 0.9183, 0.8191], ["O", "1a", 0.7855, 0.6845, 0.081], ["O", "1a", 0.7993, 0.9164, 0.3145]], "relaxed_in": "r²SCAN", "starting_structure": "a calculated one from the Alexandria database"}, "values": {"net_doping_per_cm3": [1e+18, 1e+19, 1e+20, 1e+21], "seebeck_coefficient_microvolt_per_K": {"300 K": [-727, -528, -329, -127], "600 K": [-776, -577, -378, -180], "900 K": [-810, -612, -413, -215]}, "seebeck_coefficient_with_scattering_by_density_of_states_microvolt_per_K": {"300 K": [-730, -532, -334, -132], "600 K": [-766, -568, -369, -165], "900 K": [-793, -594, -396, -195]}, "seebeck_coefficient_by_axis_microvolt_per_K": {"best conducting": {"300 K": [-727, -529, -330, -125], "600 K": [-765, -567, -368, -166], "900 K": [-793, -595, -396, -196]}, "second": {"300 K": [-734, -536, -340, -183], "600 K": [-883, -685, -488, -297], "900 K": [-904, -706, -507, -306]}, "third": {"300 K": [-664, -465, -267, -82], "600 K": [-779, -581, -385, -210], "900 K": [-880, -682, -485, -302]}}, "conductivity_over_relaxation_time_1e18_per_ohm_m_s": {"300 K": [0.004, 0.04, 0.4, 3.5], "600 K": [0.0029, 0.029, 0.29, 2.6], "900 K": [0.0023, 0.023, 0.22, 2.1]}, "conductivity_over_relaxation_time_by_axis_1e18_per_ohm_m_s": {"best conducting": {"300 K": [0.011, 0.11, 1.1, 10], "600 K": [0.008, 0.08, 0.79, 7.0], "900 K": [0.0058, 0.057, 0.57, 5.1]}, "second": {"300 K": [0.00061, 0.0061, 0.059, 0.49], "600 K": [0.00077, 0.0077, 0.077, 0.83], "900 K": [0.00097, 0.0097, 0.098, 1.0]}, "third": {"300 K": [0.00014, 0.0014, 0.013, 0.075], "600 K": [7.6e-05, 0.00076, 0.0074, 0.063], "900 K": [6.9e-05, 0.00069, 0.0069, 0.067]}}, "fermi_level_above_the_conduction_band_bottom_eV": {"300 K": [-0.17, -0.11, -0.05, 0.03], "600 K": [-0.38, -0.26, -0.14, -0.01], "900 K": [-0.61, -0.43, -0.25, -0.06]}, "conductivity_mass_in_electron_masses": {"300 K": [7.1, 7.1, 7.1, 7.9], "600 K": [9.6, 9.6, 9.7, 11], "900 K": [12, 12, 13, 14]}, "seebeck_mass_in_electron_masses": {"300 K": [6.1, 6.1, 6.0, 4.9], "600 K": [4.4, 4.4, 4.4, 4.0], "900 K": [3.9, 3.9, 3.8, 3.7]}, "highest_power_factor_over_relaxation_time_1e10_W_per_m_K2_s": {"300 K": 6.7, "600 K": 8.6, "900 K": 9.6}, "doping_at_that_power_factor_per_cm3": {"300 K": 5e+20, "600 K": 9e+20, "900 K": 1e+21}, "seebeck_coefficient_at_that_power_factor_microvolt_per_K": {"300 K": -189, "600 K": -190, "900 K": -215}, "gap_of_these_bands_eV": 3.18}, "ground_state": {"method": "r²SCAN", "program": "dft", "energy_above_hull_meV_per_atom": 21, "magnetic_order": "none"}, "notes_on_the_results": {"notes": ["The electrons are so heavy that they may hop rather than move in bands, which the calculation assumes.", "The bands have a gap of 3.18 eV, against a gap of 3.19 eV without spin–orbit coupling.", "Within 0.3 eV of their bottom, the conduction bands have minima at Γ (one valley), at a point near k = (0.15, 0.04, −0.44) (2 valleys, 0.14 eV higher), at the zone-boundary point k = (0.5, −0.5, 0.5) (one valley, 0.24 eV higher) and at the zone-boundary point k = (0, 0, 0.5) (one valley, 0.28 eV higher). Here k is in the reciprocal axes of the conventional cell. Valleys with a barrier of under 15 meV between them count as one. Where two bands cross, the interpolation can make the crossing look like a valley.", "The sums count the calculated bands' states within 1.2 eV of the band edges, with BoltzTraP2's limit on the Fermi function's argument (fd._FD_XMAX) set to 60. For the second set, our script finds the mean squared velocity at each energy in bins of 0.005 meV, on up to eight randomly shifted k-meshes.", "BoltzTraP2 interpolated the bands from 626 k-points that symmetry leaves distinct, and misses further points near the edges by about 1 meV. The crystal's lattice planes lie up to 10.0 Å apart, so each k-point near a band edge was put on a line of 12 across the zone, at right angles to those planes. As a check, the sums were repeated with lines of half as many, and with a Fourier series that is smoother from one line to the next, each time with other random shifts. That changes the given tables of Seebeck coefficients and conductivities by 2% or less, with a coefficient's size taken as at least 86 μV/K and at most 500.", "The values without an axis are for grains of all orientations side by side. In so low a symmetry the axes are the conductivity's principal ones, which are found anew at each doping and temperature. It can conduct under 5% as well along the second and along the third as it does at best, so the coefficient there is of little use.", "The highest power factor is sought among the dopings of 10¹⁷ to 10²¹ per cm³ that give the coefficient the carriers' own sign, and leave the Fermi level within 0.5 eV of the gap. At 900 K it is still rising at one of those limits.", "The remaining notes are on the crystal's structure and ground state.", "Another structure of this formula, one from Alexandria in space group P2/c, lies 17 meV per atom below the crystal."]}, "run_times": {"this_property": ["r²SCAN+SOC single point with band energies, 2 runs (24 atoms, 40 k-points): 89 s (bands at 146 k-points) and 1.9 min (bands at 76 k-points) on 16 vCPUs (Intel Xeon).", "r²SCAN+SOC single point with band energies, 3 runs (24 atoms, 40 k-points): from 2.9 min (bands at 147 k-points) to 4.4 min (bands at 148 k-points) on 16 vCPUs (Intel Xeon), summing to 10 min.", "BoltzTraP2, band interpolation and Boltzmann transport, 3 runs (24 atoms, 48 bands): from 74 s (314 irreducible k-points) to 98 s (626 irreducible k-points) on 4 vCPUs (AMD EPYC), summing to 4.2 min.", "BoltzTraP2, band interpolation and search for valleys (24 atoms, 48 bands, 190 irreducible k-points): 3 s on 4 vCPUs (Intel Xeon).", "Together these used 3.9 vCPU-hours."]}}